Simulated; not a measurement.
{"formula": "Au4Ga2Sn5", "space_group": "C2/m", "property": "relaxed structure and formation energy", "method": {"name": "r²SCAN", "program": "dft", "known_error": "On alloys and other crystals with few anions or none in our tests, it missed measured formation enthalpies by 0.05 eV per atom and volumes by 1.5% on average. Its competing phases and elements may have used any of our builds. Put on one zero, their energies agreed within 0.13 meV per atom in nine of ten, but about one magnetic run in fifty ended in another state."}, "notes": ["The values with spin–orbit coupling rest on a further run, with no atom moved. All the others leave it out.", "The hull is built from a list of measured and predicted phases of these elements, in the same method. Most of those were relaxed by a learned potential and then loosely by DFT, which in a few left the potential's cell as it was.", "In our tests the cohesive energies of 22 transition metals missed by 0.4 eV per atom on average, and a compound carries its elements' errors in proportion.", "The states at the Fermi level are averaged over about 0.1 eV.", "A label such as Au1 counts that element's sites, in the structure's order.", "The formation energy is relative to fcc Au, α-Ga and grey Sn.", "Our list of phases has no other structure of this formula, so none was compared.", "r²SCAN puts grey tin, the reference for Sn, about 0.1 eV per atom too far below white tin, the metal (against the real difference in Mehl et al., arXiv:2010.07168). So a metal's formation energy can be about 0.1 eV too high for each Sn atom, as our fit to measured intermetallics also finds, with a wide scatter. That changes its energy above the hull only where elemental Sn is a competing phase."], "structure": {"cell": {"a": 15.705, "b": 3.935, "c": 10.029, "beta": 126.86}, "sites": [["Au", "4i", 0.168, 0, 0.7547], ["Au", "4i", 0.4002, 0, 0.6837], ["Ga", "4i", 0.0421, 0, 0.4156], ["Sn", "2a", 0, 0, 0], ["Sn", "4i", 0.2426, 0, 0.3332], ["Sn", "4i", 0.37, 0, 0.0791]], "relaxed_in": "r²SCAN", "before_relaxation": {"source": "a calculated one from the Alexandria database", "space_group": "P-1", "cell": {"a": 3.755, "b": 8.512, "c": 8.588, "alpha": 99.66, "beta": 102.56, "gamma": 102.71}, "sites": [["Au", "2i", 0.2999, 0.8891, 0.6974], ["Au", "2i", 0.4126, 0.5757, 0.2522], ["Ga", "2i", 0.3639, 0.3318, 0.4128], ["Sn", "1a", 0, 0, 0], ["Sn", "2i", 0.0927, 0.8482, 0.3406], ["Sn", "2i", 0.2959, 0.665, 0.9339]]}}, "values": {"formation_energy_eV_per_atom": -0.065, "energy_above_hull_meV_per_atom": 77, "cohesive_energy_eV_per_atom": 3.31, "band_gap_eV": 0.0, "states_at_fermi_level_per_eV_per_atom": 0.4, "unenhanced_sommerfeld_coefficient_mJ_per_K2_per_mol_of_atoms": 0.94, "density_g_per_cm3": 10.19, "volume_Å3_per_atom": 22.54, "magnetic_order": "none", "formation_energy_with_spin_orbit_eV_per_atom": -0.073, "band_gap_with_spin_orbit_eV": 0.0, "states_at_fermi_level_with_spin_orbit_per_eV_per_atom": 0.4, "dimensions_of_bonding": 3, "is_polar": false, "nearest_neighbours_Å": {"Au–Ga": 2.6, "Au–Sn": 2.84, "Sn–Sn": 3.23}, "neighbours": {"Au1": "2 Ga at 2.65 and 2.72 Å and 5 Sn (2 at 2.85, 2 at 2.86 and 1 at 2.88 Å)", "Au2": "2 Ga at 2.60 Å and 6 Sn at 2.84 to 3.23 Å", "Ga": "4 Au (2 at 2.60, 1 at 2.65 and 1 at 2.72 Å), 1 Ga at 2.70 Å and 4 Sn (2 at 3.38 and 2 at 3.41 Å)", "Sn1": "6 Sn (2 at 3.23 and 4 at 3.26 Å) and 4 Au at 3.23 Å", "Sn2": "5 Au (1 at 2.84, 2 at 2.85 and 2 at 2.91 Å), 1 Sn at 3.23 Å and 2 Ga at 3.38 Å", "Sn3": "4 Au (2 at 2.86, 1 at 2.88 and 1 at 2.89 Å), 2 Sn at 3.26 Å and 2 Ga at 3.41 Å"}, "shortest_distances_of_other_pairs_Å": {"Au–Au": 3.94}, "lowest_mixture_of_other_formulas": [{"formula": "Au2Sn3", "space_group": "Pnma", "share_of_atoms": 0.455, "formation_energy_eV_per_atom": -0.115, "structure_is_from": "our own calculations"}, {"formula": "Au2Ga2Sn", "space_group": "P6_3/mmc", "share_of_atoms": 0.455, "formation_energy_eV_per_atom": -0.197, "structure_is_by_analogy": true}, {"formula": "Sn", "share_of_atoms": 0.091}], "energy_above_that_mixture_meV_per_atom": 77}, "notes_on_the_results": {"notes": ["DFT reaches this structure both by itself and after a learned potential has taken the relaxation's first steps. No distortion of lower symmetry was looked for, except any that an order of spins or orbitals brings, so the crystal may be unstable against one.", "The crystal's relaxation began in space group P-1 with 11 atoms in the primitive cell, and ended within 0.03 Å of the higher symmetry of space group C2/m.", "No lower state came from starting with parallel spins."]}, "run_times": {"relaxation_and_ground_state": ["The learned potential PET-MAD, first guess at the structure, which DFT may not use (11 atoms): 13 s on 4 vCPUs (AMD EPYC).", "r²SCAN single point, 2 runs (11 atoms, spin-polarised): 25 s (40 k-points) and 26 s (48 k-points) on 4 vCPUs (AMD EPYC).", "r²SCAN single point, 3 runs (11 atoms, 144 k-points, light settings): from 8 s to 15 s (spin-polarised) on 16 vCPUs (AMD EPYC), summing to 38 s.", "r²SCAN relaxation, 3 runs (11 atoms): from 12 s (72 k-points, 5 steps) to 52 s (390 k-points, 7 steps) on 16 vCPUs (AMD EPYC), summing to 1.9 min.", "r²SCAN single point with band energies (11 atoms, 220 k-points, bands at 517 k-points): 37 s on 16 vCPUs (AMD EPYC).", "r²SCAN single point with density of states (11 atoms, 96 k-points, 768-point k-mesh for the density of states): 20 s on 16 vCPUs (AMD EPYC).", "r²SCAN+SOC single point with density of states (11 atoms, 96 k-points, 768-point k-mesh for the density of states): 1.8 min on 16 vCPUs (AMD EPYC).", "Together these used 88 vCPU-minutes."]}}